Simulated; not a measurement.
{"material": "amorphous SiO₂/largely crystalline HfO₂ with an oxide layer of 75% Ca and 25% Nb", "family": "dipole layers between amorphous silica and largely crystalline hafnia", "design": {"dopant": "Nb", "codopant": "Ca", "share": 75}, "added_cations_1e14_per_cm2": {"Ca": 5.44, "Nb": 1.81}, "method": "Learned potentials made this structure. NEP89 quenched the two films, and PET-MAD relaxed them, and then, with every mass set to 25 u, melted the middle of the stack at 5000 K, held it at 3200 K for 4.5 ps, cooled it to 1400 K in 9 ps and then to 100 K, and relaxed it. r²SCAN at 500 eV (PAW, Γ point, dipole correction) then relaxed it for up to 12 steps, towards 0.12 eV/Å. Atoms tagged 0 stayed where the potentials put them, and those tagged 2 moved as one body. The undoped stacks' and crystalline oxides' values were calculated beforehand in the DFT code, with the same PAW files. A threshold shift is the vacuum step of a blank, which is the same stack with a layer of HfO₂, less this stack's.", "check_against_measurements": "This method missed its check: for six elements, differences between mean shifts were 0.32 V off, where 0.25 was allowed and predicting no change gives 0.44. That supports a large change's direction, and not its size. The other quantities are unchecked. No measured shift was compared for Ca. No measured shift was compared for Nb.", "limits": "There is no silicon channel, gate metal or fixed charge, and the layer was put at the interface by hand. The potentials have no explicit long-range electrostatics. PET-MAD's energies favour large dipoles more than r²SCAN's do, so it probably exaggerates differences between layers. The slab's free faces can set its gap. The melt's height is fixed by an assumed volume for each oxide, which the added thickness mostly repeats.", "note": "This is one small glass. Its step scatters from glass to glass by 0.6 to 1.2 V, depending on the layer, so only the mean of many is a prediction. A state's shares are as the DFT code divides it among the atoms, and another division would give other shares.", "zero_of_the_shifts": "The blank only adds HfO₂ to HfO₂, which should shift nothing, yet its vacuum step lies 0.26 ± 0.05 V from that of the stack with no layer, for an unknown cause. So the zero of these shifts is unsure by about that much, and those from the blank were mostly more negative than the measured ones.", "threshold_shift_of_all_cells_V": {"mean": -0.777, "standard_error": 0.077, "cells": 128, "mean_from_the_stack_with_no_layer": -0.513}, "r2SCAN": {"vacuum_step_hafnia_less_silica_eV": -1.88, "slab_gap_eV": 2.275, "highest_filled_state_shares": {"O": 0.94, "Si": 0.04, "Hf": 0.0, "Ca": 0.02, "Nb": 0.0}, "lowest_empty_state_shares": {"O": 0.34, "Si": 0.01, "Hf": 0.05, "Ca": 0.01, "Nb": 0.6}, "threshold_shift_V": 0.418, "largest_force_left_eV_per_angstrom": 0.077, "dopants": {"Ca": {"effective_coordination_number": 4.4, "oxygen_bond_angstrom": 2.307, "share_of_its_oxygens_on_Si": 0.48, "share_of_its_oxygens_on_Hf": 0.43}, "Nb": {"effective_coordination_number": 4.32, "oxygen_bond_angstrom": 1.894, "share_of_its_oxygens_on_Si": 0.22, "share_of_its_oxygens_on_Hf": 0.56}}, "Si_O_Si_bridges": 44, "oxygens_on_one_Si": 8, "O_O_bonds": 0}, "structure_from_the_learned_potentials": {"cell_angstrom": [10.5, 10.5, 29.0], "elements": "O Si O O O O O O O O O O O Si Si Si O O Si Si O O O O Si Si O Si Si O Si O Si O O O O Si O Si Si O O O Si O O O O O Si O O O O O O O Si O Si O Si O O Si Si Si Si O O O Hf O O Hf Hf O O O O O O O O O O O O Hf O O O Hf O Hf O O O O O O Hf O Hf O O Hf Hf Hf O O Hf O O O Hf Hf O O O O Hf O Hf Hf O Hf O Hf O Hf O O Hf Hf O O O Hf O O O Hf Ca O O O O Ca Ca O Ca O O Nb O O Ca Nb O O Ca", "tags": "0110011100010000110011011111000110010011100000101001011000011110001100111112112222211121222111121121222111221121222211221121212211222112221112121111111111111111111", "positions_angstrom": [[9.02, 7.674, 6.089], [7.848, 8.12, 12.212], [3.273, 7.575, 10.603], [6.569, 7.898, 8.698], [5.704, 0.952, 7.74], [2.324, 8.914, 12.633], [7.308, 6.595, 12.466], [2.651, 1.751, 9.66], [7.184, 9.766, 6.151], [5.627, 4.313, 5.522], [6.888, 3.154, 7.407], [1.224, 3.092, 11.427], [9.786, 10.264, 6.048], [10.114, 6.482, 6.427], [3.222, 9.884, 6.369], [6.782, 3.162, 5.779], [0.586, 6.673, 14.563], [2.457, 5.49, 13.098], [4.653, 4.762, 6.788], [9.652, 3.538, 6.063], [5.717, 6.083, 10.46], [0.596, 7.459, 10.521], [3.261, 10.345, 7.921], [5.878, 2.703, 9.768], [6.058, 5.648, 11.998], [1.935, 6.857, 9.951], [1.976, 9.82, 10.182], [0.944, 5.389, 13.68], [9.175, 4.836, 8.685], [6.327, 1.685, 5.288], [5.993, 0.391, 6.216], [6.863, 10.219, 9.985], [3.07, 9.06, 11.227], [0.166, 2.249, 5.922], [3.303, 5.57, 6.364], [10.496, 5.09, 12.427], [5.41, 5.811, 7.754], [2.508, 6.942, 6.781], [4.463, 9.868, 11.111], [5.534, 2.783, 11.346], [7.639, 8.934, 9.347], [2.224, 7.022, 8.373], [3.272, 8.268, 6.288], [9.987, 6.098, 8.019], [8.67, 9.215, 6.579], [1.891, 0.118, 5.747], [8.374, 8.284, 10.651], [4.352, 3.371, 7.625], [6.01, 1.333, 11.947], [10.084, 5.055, 5.616], [0.534, 0.724, 6.451], [9.809, 4.369, 10.076], [1.067, 7.062, 6.069], [2.404, 1.082, 12.335], [6.349, 4.035, 11.998], [8.748, 9.251, 8.201], [8.274, 3.358, 5.207], [9.363, 3.619, 7.646], [5.638, 2.512, 8.213], [3.951, 3.06, 11.486], [5.984, 10.307, 11.366], [4.95, 5.887, 13.187], [0.616, 4.52, 11.001], [4.597, 10.316, 5.648], [0.81, 0.624, 8.08], [6.348, 6.304, 8.954], [2.572, 2.194, 11.233], [3.779, 5.075, 14.004], [2.168, 0.381, 8.97], [7.698, 5.417, 8.949], [6.639, 9.231, 12.41], [1.856, 5.25, 10.271], [0.46, 7.91, 18.287], [5.761, 9.118, 17.981], [7.264, 8.955, 20.096], [2.034, 0.833, 23.36], [1.807, 0.205, 19.826], [7.991, 10.253, 15.444], [3.783, 7.232, 23.792], [3.783, 10.038, 23.733], [7.282, 10.04, 23.74], [7.285, 1.982, 23.791], [3.784, 4.789, 23.738], [8.647, 1.094, 17.839], [0.216, 6.285, 19.58], [3.641, 3.671, 20.087], [9.024, 4.836, 21.784], [0.249, 8.988, 20.119], [9.033, 7.557, 21.976], [9.033, 0.835, 23.363], [5.532, 10.084, 21.779], [5.503, 1.266, 17.967], [3.727, 6.207, 19.848], [5.578, 10.318, 19.676], [9.089, 8.782, 18.153], [2.034, 6.083, 23.365], [5.466, 6.583, 18.091], [4.082, 8.877, 20.059], [9.023, 10.084, 21.778], [3.814, 1.018, 19.936], [7.282, 4.791, 23.746], [5.533, 4.835, 21.783], [5.535, 0.834, 23.364], [7.277, 1.023, 19.938], [5.548, 5.218, 19.633], [0.473, 0.854, 15.594], [3.784, 1.98, 23.79], [0.284, 3.42, 22.264], [2.065, 10.314, 16.598], [2.005, 5.121, 19.691], [2.031, 4.831, 21.782], [7.503, 6.178, 19.548], [3.786, 8.669, 22.262], [2.034, 2.305, 21.973], [5.534, 7.556, 21.979], [2.031, 10.08, 21.777], [3.919, 7.864, 18.303], [9.165, 4.877, 19.681], [0.282, 10.039, 23.73], [0.285, 7.232, 23.79], [2.202, 1.286, 18.007], [0.062, 1.021, 19.812], [0.284, 8.668, 22.26], [0.035, 5.837, 17.028], [7.284, 3.425, 22.267], [8.995, 10.294, 19.654], [7.285, 7.233, 23.793], [3.784, 3.42, 22.264], [0.363, 3.812, 20.148], [7.199, 2.503, 18.548], [0.286, 1.98, 23.789], [9.032, 6.086, 23.368], [5.536, 2.307, 21.978], [2.066, 9.236, 18.465], [7.258, 7.67, 18.193], [5.535, 6.084, 23.368], [9.034, 2.308, 21.976], [0.283, 4.79, 23.736], [3.418, 0.699, 15.513], [3.833, 2.432, 18.486], [7.287, 3.703, 20.186], [2.034, 7.554, 21.975], [3.952, 3.571, 14.379], [7.283, 8.674, 22.264], [0.201, 9.17, 11.646], [2.321, 4.061, 17.794], [2.216, 6.67, 17.874], [8.601, 3.904, 18.013], [9.092, 8.487, 13.121], [5.411, 10.314, 16.013], [8.717, 4.866, 15.994], [0.998, 4.218, 14.906], [2.279, 2.117, 14.255], [8.463, 2.662, 15.392], [3.601, 8.786, 16.452], [9.108, 1.093, 15.988], [3.286, 5.906, 15.42], [5.518, 3.755, 18.243], [2.524, 7.926, 14.544], [1.699, 5.278, 16.475], [0.753, 8.714, 16.36], [7.887, 6.922, 16.491], [9.309, 8.229, 15.301]]}, "structure_after_r2SCAN": {"cell_angstrom": [10.5, 10.5, 29.0], "elements": "O Si O O O O O O O O O O O Si Si Si O O Si Si O O O O Si Si O Si Si O Si O Si O O O O Si O Si Si O O O Si O O O O O Si O O O O O O O Si O Si O Si O O Si Si Si Si O O O Hf O O Hf Hf O O O O O O O O O O O O Hf O O O Hf O Hf O O O O O O Hf O Hf O O Hf Hf Hf O O Hf O O O Hf Hf O O O O Hf O Hf Hf O Hf O Hf O Hf O O Hf Hf O O O Hf O O O Hf Ca O O O O Ca Ca O Ca O O Nb O O Ca Nb O O Ca", "tags": "0110011100010000110011011111000110010011100000101001011000011110001100111112112222211121222111121121222111221121222211221121212211222112221112121111111111111111111", "positions_angstrom": [[9.02, 7.674, 6.089], [7.868, 8.117, 12.198], [3.311, 7.555, 10.571], [6.569, 7.898, 8.698], [5.704, 0.952, 7.74], [2.392, 8.906, 12.584], [7.416, 6.56, 12.381], [2.686, 1.725, 9.686], [7.184, 9.766, 6.151], [5.627, 4.313, 5.522], [6.888, 3.154, 7.407], [1.201, 3.077, 11.379], [9.786, 10.264, 6.048], [10.114, 6.482, 6.427], [3.222, 9.884, 6.369], [6.782, 3.162, 5.779], [0.804, 6.999, 14.341], [2.638, 5.41, 13.112], [4.653, 4.762, 6.788], [9.652, 3.538, 6.063], [5.716, 6.065, 10.45], [0.628, 7.39, 10.554], [3.261, 10.345, 7.921], [5.812, 2.691, 9.778], [6.146, 5.631, 11.955], [1.968, 6.823, 9.948], [1.966, 9.794, 10.157], [1.13, 5.585, 13.688], [9.175, 4.836, 8.685], [6.327, 1.685, 5.288], [5.993, 0.391, 6.216], [6.883, 10.224, 9.971], [3.094, 9.046, 11.163], [0.166, 2.249, 5.922], [3.303, 5.57, 6.364], [10.654, 5.109, 12.499], [5.41, 5.811, 7.754], [2.508, 6.942, 6.781], [4.464, 9.896, 11.041], [5.52, 2.752, 11.361], [7.649, 8.93, 9.342], [2.224, 7.022, 8.373], [3.272, 8.268, 6.288], [9.987, 6.098, 8.019], [8.67, 9.215, 6.579], [1.891, 0.118, 5.747], [8.404, 8.302, 10.645], [4.352, 3.371, 7.625], [6.032, 1.305, 11.949], [10.084, 5.055, 5.616], [0.534, 0.724, 6.451], [9.819, 4.428, 10.103], [1.067, 7.062, 6.069], [2.322, 1.07, 12.362], [6.358, 4.006, 11.982], [8.748, 9.251, 8.201], [8.274, 3.358, 5.207], [9.363, 3.619, 7.646], [5.638, 2.512, 8.213], [3.936, 2.986, 11.622], [5.989, 10.289, 11.335], [5.107, 5.943, 13.176], [0.643, 4.542, 11.021], [4.597, 10.316, 5.648], [0.81, 0.624, 8.08], [6.348, 6.304, 8.954], [2.534, 2.162, 11.249], [3.963, 5.212, 14.058], [2.168, 0.381, 8.97], [7.698, 5.417, 8.949], [6.6, 9.173, 12.37], [1.911, 5.222, 10.277], [1.032, 8.179, 18.3], [6.335, 9.446, 18.044], [7.882, 9.316, 20.149], [2.68, 1.217, 23.419], [2.537, 0.443, 19.836], [8.508, 10.528, 15.511], [4.429, 7.616, 23.851], [4.429, 10.423, 23.792], [7.928, 10.425, 23.799], [7.931, 2.366, 23.85], [4.43, 5.173, 23.797], [9.275, 1.372, 17.924], [0.843, 6.617, 19.647], [4.314, 4.067, 20.138], [9.67, 5.22, 21.843], [0.881, 9.294, 20.182], [9.678, 7.941, 22.036], [9.679, 1.219, 23.422], [6.178, 10.468, 21.838], [6.128, 1.593, 18.006], [4.349, 6.59, 19.936], [6.224, 10.679, 19.722], [9.701, 9.103, 18.225], [2.68, 6.468, 23.424], [6.069, 6.911, 18.171], [4.611, 9.312, 20.103], [9.668, 10.469, 21.838], [4.47, 1.418, 20.032], [7.927, 5.176, 23.805], [6.178, 5.22, 21.842], [6.181, 1.218, 23.423], [7.918, 1.379, 19.992], [6.168, 5.551, 19.694], [0.974, 1.186, 15.699], [4.429, 2.364, 23.849], [0.93, 3.804, 22.324], [2.608, 10.562, 16.583], [2.646, 5.469, 19.758], [2.677, 5.215, 21.841], [8.141, 6.523, 19.594], [4.431, 9.054, 22.321], [2.68, 2.689, 22.032], [6.18, 7.941, 22.038], [2.677, 10.464, 21.836], [4.503, 8.182, 18.373], [9.8, 5.222, 19.752], [0.927, 10.423, 23.789], [0.93, 7.616, 23.849], [3.002, 1.497, 17.967], [0.805, 1.301, 19.776], [0.93, 9.053, 22.32], [0.602, 6.25, 17.102], [7.93, 3.809, 22.326], [9.677, 10.632, 19.71], [7.931, 7.617, 23.852], [4.43, 3.805, 22.323], [0.999, 4.164, 20.224], [7.844, 2.846, 18.594], [0.931, 2.364, 23.848], [9.678, 6.47, 23.427], [6.182, 2.691, 22.038], [2.623, 9.472, 18.46], [7.853, 8.012, 18.26], [6.181, 6.469, 23.428], [9.68, 2.693, 22.036], [0.928, 5.174, 23.795], [3.823, 0.702, 15.229], [4.485, 2.771, 18.56], [7.918, 4.056, 20.237], [2.68, 7.938, 22.034], [4.139, 3.794, 14.709], [7.929, 9.058, 22.324], [0.241, 9.096, 11.683], [2.858, 4.298, 17.896], [2.834, 6.893, 17.927], [9.286, 4.211, 18.095], [9.064, 8.546, 13.14], [5.902, 10.556, 16.021], [9.311, 5.172, 16.061], [1.175, 4.577, 15.076], [2.604, 2.245, 14.192], [8.837, 2.952, 15.597], [4.179, 9.032, 16.519], [9.6, 1.39, 16.064], [3.535, 6.222, 15.361], [6.16, 4.092, 18.296], [2.824, 8.254, 14.574], [2.197, 5.48, 16.575], [1.307, 8.962, 16.319], [8.465, 7.233, 16.576], [9.757, 8.5, 15.254]]}, "run_times": ["melt and quench of 2 cells with the learned potential PET-MAD, 64 runs (163 atoms): 3,437 to 7,328 s each on 4 vCPUs (AMD EPYC).", "r²SCAN relaxation, 128 runs (163 atoms): 124 to 927 s each on 16 vCPUs (AMD EPYC, Intel Xeon).", "HSE06 single point, 4 runs (163 atoms): 582 to 1,084 s each on 16 vCPUs (AMD EPYC, Intel Xeon)."]}